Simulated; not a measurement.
{"formula": "Mn2FeF6", "space_group": "P4_2/mnm", "property": "band gap and magnetic moments under pressure", "method": {"name": "r²SCAN+U (U = 1.7 eV on Mn and 2.5 eV on Fe), from cells of slightly less and more volume with the shape and atoms relaxed, at 0 K", "program": "dft", "known_error": "In our tests of r²SCAN on nine mostly stiff crystals without moments, the gap's dE/d ln V was on average 1.0 eV from the measured one and its dE/dP 7 meV per GPa, though a soft crystal's error per GPa can be many times that, and those tests say nothing of a magnet's slopes."}, "notes": ["The remaining notes are on the crystal's structure and ground state.", "In our tests on five chlorides and bromides, the gap in r²SCAN with a U was up to 1.5 eV too narrow. We have tested no fluoride, whose gap may be several eV too narrow.", "r²SCAN+U can choose the wrong magnetic order, or give one to a crystal that really has none."], "caution": "Some of these results are doubtful; see the notes after them.", "structure": {"cell": {"a": 4.827, "c": 9.953}, "sites": [["Mn", "4e", 0, 0, 0.3331], ["Fe", "2a", 0, 0, 0], ["F", "4f", 0.2975, 0.2975, 0], ["F", "8j", 0.3058, 0.3058, 0.3345]], "relaxed_in": "r²SCAN+U (U = 1.7 eV on Mn and 2.5 eV on Fe)", "starting_structure": "a calculated one from the Alexandria database"}, "values": {"gap_slope_with_pressure_meV_per_GPa": 9.9, "gap_slope_with_log_volume_eV": -0.97, "least_direct_gap_slope_with_log_volume_eV": -1.16, "log_moment_slope_with_log_volume": 0.06, "hydrostatic_bulk_modulus_GPa": 98.3}, "ground_state": {"method": "r²SCAN+U", "program": "dft", "energy_above_hull_meV_per_atom": 2, "band_gap_eV": 2.82, "magnetic_order": "antiferromagnetic"}, "notes_on_the_results": {"notes": ["With 2% less and more volume (steps of 0.02 in ln V), and the shape and atoms relaxed, in the same magnetic order, the pressure changes by +2.05 and −1.88 GPa, which is a bulk modulus of 98.3 GPa. Each 1% of volume changes a by 0.40% and c by 0.19%.", "The r²SCAN+U gap changes by +20 meV when squeezed and by −19 meV when stretched, so dE/d ln V is −0.97 eV and dE/dP is 9.9 meV per GPa.", "The least direct gap changes by +24 meV when squeezed and by −22 meV when stretched, so its dE/d ln V is −1.16 eV and its dE/dP is 11.8 meV per GPa.", "The integral of the spin density's size, which is 1.51 μB per atom, changes by −0.13% when squeezed and by +0.13% when stretched, so d ln m/d ln V is 0.06.", "A slope of under 1 eV in the volume is within the method's error, so even its sign is unsure."]}, "run_times": {"this_property": ["r²SCAN+U relaxation in a fixed cell, 5 runs (18 atoms, 192 k-points, spin-polarised): from 63 s (1 step) to 2.2 min (5 steps) on 16 vCPUs, summing to 9.0 min.", "r²SCAN+U single point with band energies, 3 runs (18 atoms, 192 k-points, bands at 30 k-points, spin-polarised): 31 to 42 s each on 16 vCPUs, summing to 1.9 min.", "Together these used 2.9 vCPU-hours."]}}